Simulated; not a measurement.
{"formula": "SrSe2O5", "space_group": "P-1", "property": "lattice thermal conductivity", "of": {"temperature_K": 300}, "method": {"name": "the phonons' Boltzmann equation with three-phonon, four-phonon and isotope scattering, and wave-like tunnelling between branches, on forces from r²SCAN", "program": "The DFT code, phono3py 4.13 and FourPhonon 1.3, with our own scripts for the force constants", "known_error": "In our test of r²SCAN near 300 K on 44 crystals that are bonded in three dimensions, it lay typically 13% above single crystals' measured values and 50% above polycrystals', and one in ten was off by a factor of 2."}, "notes": ["The crystal is taken as perfectly ordered, and any mixing of its elements on one kind of site, as in a solid solution, would usually lower the conductivity, and greatly if their masses differ widely.", "The conductivity is a mean over directions, for the perfect lattice as it is at 0 K, whether or not that survives to this temperature.", "The force constants were fitted to the forces in 142 randomly displaced supercells, with Born charges found by perturbation theory with r²SCAN.", "The strongest bonds set the cubic forces' share, which says little of a loosely held atom.", "The carriers' medians are weighted by the heat that each mode carries, and that of the free path needn't be the product of the other two. These medians follow whichever modes still carry the heat, so more scattering can raise them.", "Branches are counted from the lowest at each wavevector.", "The phonons' mesh has 147 wavevectors, and a listed mode's share of the heat is that of all its equivalent wavevectors together. The modes nearest Γ also stand for the longer waves that the mesh misses, so their shares, and those of the lowest frequencies, depend on the mesh.", "Tunnelling between branches is in the conductivity, and is left out of the shares of the heat and of the medians.", "An element's sites are numbered in the order in which the structure lists them.", "Wavevectors q are in the reciprocal axes of the conventional cell.", "The remaining notes are on the crystal's structure and ground state.", "The gap in r²SCAN is typically 20 to 30% too narrow, by our tests."], "structure": {"cell": {"a": 6.932, "b": 6.993, "c": 10.909, "alpha": 85.22, "beta": 81.45, "gamma": 79.67}, "sites": [["Sr", "2i", 0.1838, 0.1081, 0.2567], ["Sr", "2i", 0.3058, 0.142, 0.6079], ["Se", "2i", 0.0826, 0.6645, 0.1211], ["Se", "2i", 0.1987, 0.6607, 0.4589], ["Se", "2i", 0.3743, 0.2306, 0.9331], ["Se", "2i", 0.3822, 0.6654, 0.714], ["O", "2i", 0.0321, 0.2754, 0.4726], ["O", "2i", 0.038, 0.7887, 0.2513], ["O", "2i", 0.1629, 0.402, 0.877], ["O", "2i", 0.1852, 0.8385, 0.7339], ["O", "2i", 0.1973, 0.4472, 0.1645], ["O", "2i", 0.2598, 0.0683, 0.0199], ["O", "2i", 0.2928, 0.8673, 0.4459], ["O", "2i", 0.3163, 0.528, 0.5956], ["O", "2i", 0.4495, 0.212, 0.3691], ["O", "2i", 0.4696, 0.1297, 0.7991]], "relaxed_in": "r²SCAN", "starting_structure": "a calculated one from the Materials Project"}, "values": {"conductivity_W_per_m_K": 1.3, "conductivity_by_axis_W_per_m_K": {"a": 1.4, "b": 1.3, "c": 1.0}, "principal_conductivities_W_per_m_K": [1.0, 1.3, 1.5], "isotopically_pure_conductivity_W_per_m_K": 1.3, "conductivity_in_100_nm_grains_W_per_m_K": 1.0, "conductivity_by_axis_within_one_100_nm_grain_W_per_m_K": {"a": 1.2, "b": 1.0, "c": 0.88}, "frequency_below_which_heat_is_carried_in_100_nm_grains_cm-1": {"50%": 38, "90%": 142}, "percent_of_heat_by_the_lowest_three_branches_in_100_nm_grains": 69, "lattice_thermal_diffusivity_mm2_per_s": 0.62, "isochoric_heat_capacity_MJ_per_m3_K": 2.02, "heat_carriers": {"median_free_path_nm": 19, "median_speed_km_per_s": 2.0, "median_lifetime_ps": 8.3, "percent_of_heat_capacity_that_carries_half_the_heat": 0.63}, "frequency_below_which_heat_is_carried_cm-1": {"50%": 35, "90%": 113}, "percent_of_heat_by_frequency_cm-1": {"0 to 50": 72, "50 to 100": 16, "100 to 150": 4, "150 to 200": 2, "200 to 250": 0, "250 to 300": 0, "300 to 350": 0, "over 350": 5}, "percent_of_heat_by_branch": {"1": 27, "2": 28, "3": 20, "4": 3, "5": 2, "6": 1, "7 to 96": 18}, "modes_that_carry_the_most_heat": [{"branch": 1, "at": "q = (0, 1/7, 0)", "equivalent_wavevectors": 2, "frequency_cm-1": 14, "speed_km_per_s": 2.1, "lifetime_ps": 55, "percent_of_heat": 4.0}, {"branch": 3, "at": "q = (1/7, 0, 0)", "equivalent_wavevectors": 2, "frequency_cm-1": 28, "speed_km_per_s": 3.8, "lifetime_ps": 13, "percent_of_heat": 3.1}, {"branch": 2, "at": "q = (1/7, 0, 0)", "equivalent_wavevectors": 2, "frequency_cm-1": 15, "speed_km_per_s": 2.2, "lifetime_ps": 39, "percent_of_heat": 3.1}, {"branch": 3, "at": "q = (0, 1/7, 0)", "equivalent_wavevectors": 2, "frequency_cm-1": 27, "speed_km_per_s": 3.8, "lifetime_ps": 13, "percent_of_heat": 3.0}, {"branch": 2, "at": "q = (0, 1/7, 0)", "equivalent_wavevectors": 2, "frequency_cm-1": 16, "speed_km_per_s": 2.3, "lifetime_ps": 35, "percent_of_heat": 2.9}, {"branch": 1, "at": "q = (1/7, 0, 0)", "equivalent_wavevectors": 2, "frequency_cm-1": 14, "speed_km_per_s": 2.2, "lifetime_ps": 33, "percent_of_heat": 2.6}, {"branch": 3, "at": "q = (1/7, 1/7, 0)", "equivalent_wavevectors": 2, "frequency_cm-1": 35, "speed_km_per_s": 3.6, "lifetime_ps": 12, "percent_of_heat": 2.4}, {"branch": 1, "at": "q = (1/7, 1/7, 0)", "equivalent_wavevectors": 2, "frequency_cm-1": 17, "speed_km_per_s": 2.0, "lifetime_ps": 34, "percent_of_heat": 2.4}], "heat_capacity_weighted_anharmonic_linewidth_percent_of_frequency": 3.0, "cubic_forces_at_classical_thermal_displacements_percent_of_harmonic": 16, "four_phonon_percent_of_heat_carrying_phonons_scattering": 11, "tunnelling_percent_of_conductivity": 21}, "ground_state": {"method": "r²SCAN", "program": "dft", "energy_above_hull_meV_per_atom": 0, "magnetic_order": "none"}, "notes_on_the_results": {"notes": ["The direction of the lowest principal value lies 4° from c.", "The conductivity would be 12% higher without four-phonon scattering, and unchanged in the relaxation-time approximation.", "Our own correction for the longest sound waves, which phono3py's mesh samples poorly, gives 14% of the conductivity.", "The grains' walls are taken to scatter every phonon. The conductivity in grains includes 0.27 W/(m K) of tunnelling, which was calculated again with the walls' scattering added to the modes' widths. The values by axis within one grain include tunnelling.", "Tunnelling isn't calculated again for the mean values without four-phonon scattering and with one isotope of each element, but is held at 0.27 W/(m K).", "By the fitted force constants, the lowest optical mode at Γ is 54 cm⁻¹, moving the atoms mostly along b, with 43% of its kinetic energy on Se (16% on Se1 and 15% on Se4), 32% on Sr (24% on Sr1) and 25% on O; and the lowest mode of the waves that double the cell, at q = (0, 0, 1/2), is 21 cm⁻¹, moving the atoms mostly along a, with 43% of its kinetic energy on Se (15% on Se2 and 15% on Se4), 32% on Sr (17% on Sr2 and 16% on Sr1) and 25% on O. Under 40 cm⁻¹ the fit can be off by tens of cm⁻¹, and can hide a weak instability. A mode can be low because its atoms are heavy, so these shares needn't show which atom is held most loosely.", "A separate calculation of its harmonic spectrum, by frozen waves, found no imaginary mode at its own wavevectors."]}, "run_times": {"this_property": ["Drawing of randomly displaced supercells: 6 s on 4 vCPUs (AMD EPYC).", "r²SCAN single point, 146 runs: from 6 s (96 atoms, 2 k-points) to 63 s (160 atoms, 6 k-points) on 16 vCPUs (AMD EPYC), summing to 47 min.", "r²SCAN DFPT permittivity and Born charges with their ground state (32 atoms, 24 k-points, further k-points of its own for the field's response): 41 s on 16 vCPUs (AMD EPYC).", "phono3py and FourPhonon, phonon Boltzmann transport with three-phonon scattering and randomly sampled four-phonon processes, after a fit of force constants to given forces (32 atoms, 147 three-phonon q-points): 28 min on 32 vCPUs (AMD EPYC).", "Together these used 28 vCPU-hours."]}}